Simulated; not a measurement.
{"formula": "PdPtTe4", "space_group": "P2/m", "property": "orbital make-up of the electronic states", "method": {"name": "r²SCAN+rVV10, with Löwdin's projections of the states", "program": "our DFT code", "known_error": "In our tests on 61 crystals, our DFT code and VASP agreed within 0.05 eV on a centre and 1 point on a share nine times in ten, but another choice of orbitals often changes a share by 10 to 60% of itself, and typically moves a centre by 0.1 eV, or by 0.3 for an early metal's d and 0.7 for a metal's p."}, "notes": ["Our DFT code projects the states on free atoms' orbitals, made orthogonal by Löwdin's method, and our own script averages over energy, so counts and shares are approximate.", "A shell's centre is the mean energy of the middle 80% of its filled states, over all its element's atoms, and its marks are the means around their 10% and 90% points. Its count includes its share of the bonds, so a formally empty shell has one too.", "Energies are from the Fermi level, and states are counted down to −12 eV, or −17 for Te 5s and Te 5p. A shell may have gaps between its marks, so its centre is a mean and needn't be a level. Weight in a distant band can pull a mark far out, and the centre too.", "Densities of states are of both spins, and are converged to about 5%, except beside narrow peaks and in dips. Those at the Fermi level are averaged over about 0.1 eV, so beside a steep edge they take in its tail.", "The rest of the states lies in shells that aren't named, such as most elements' outer s, or in no orbital, as between the atoms. Most metals' empty p shells aren't projected on, so their neighbours' counts and shares take in part of that weight.", "These states are calculated without spin–orbit coupling, which would split Pt 5d and Te 5p."], "structure": {"cell": {"a": 5.217, "b": 4.045, "c": 7.021, "beta": 90.24}, "sites": [["Pd", "1a", 0, 0, 0], ["Pt", "1f", 0, 0.5, 0.5], ["Te", "2m", 0.2665, 0, 0.3395], ["Te", "2n", 0.2575, 0.5, 0.8327]], "relaxed_in": "r²SCAN+rVV10", "starting_structure": "a calculated one from the Alexandria database"}, "values": {"filled_shells": {"Pd 4d": {"electrons_per_atom": 9.1, "centre_eV": -3.85, "lower_mark_eV": -5.5, "upper_mark_eV": -2.3}, "Pt 5d": {"electrons_per_atom": 8.8, "centre_eV": -4.22, "lower_mark_eV": -5.9, "upper_mark_eV": -2.4}, "Te 5s": {"electrons_per_atom": 1.9, "centre_eV": -11.85, "lower_mark_eV": -13.2, "upper_mark_eV": -6.7}, "Te 5p": {"electrons_per_atom": 4.1, "centre_eV": -3.68, "lower_mark_eV": -6.3, "upper_mark_eV": -1.0}}, "states_at_the_fermi_level_per_eV_per_atom": 0.46, "mean_states_per_eV_per_atom_in_ranges_from_the_fermi_level": {"−1.5 to 0 eV": 0.41, "−0.3 to 0 eV": 0.32, "0 to 0.3 eV": 0.51, "0 to 1.5 eV": 0.53}, "shares_at_the_fermi_level_percent": {"Te 5p": 65, "Pd 4d": 14, "Pt 5d": 10, "Te 5s": 5, "the rest": 5}, "states_at_the_fermi_level_per_eV_per_atom_of_its_element": {"Pd 4d": 0.39, "Pt 5d": 0.28, "Te 5s": 0.036, "Te 5p": 0.45}}, "ground_state": {"method": "r²SCAN+rVV10", "program": "our DFT code", "energy_above_hull_meV_per_atom": 1, "magnetic_order": "none"}, "notes_on_the_results": {"notes": ["Within 1.5 eV of the Fermi level the density of states, per eV and atom and averaged over about 0.1 eV, is highest (0.63) at the lower end of that range. Within 1.5 eV of the Fermi level it is lowest (0.25) at −0.35 eV."]}, "run_times": {"this_property": ["Our DFT code, r²SCAN+rVV10 single point with density of states (6 atoms, 315 k-points, 2,080-point k-mesh for the density of states): 26 s on 16 vCPUs (AMD EPYC)."]}}